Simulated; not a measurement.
{"formula": "Bi4O3(BO3)2", "space_group": "P2_1/c", "property": "relaxed structure and ground state", "method": {"name": "r²SCAN0", "program": "dft", "in_general": "The crystal is relaxed with density functional theory in a plane-wave PAW code, using r²SCAN0, a hybrid of r²SCAN with a quarter of exact exchange, with spin. DFT starts from a learned potential's guess (PET-MAD or PET-OMat) where that lies near the starting structure, and from the starting structure too where the guess goes far. A few collinear magnetic orders are tried wherever a moment survives, and the relaxation keeps the starting symmetry unless such an order lowers it. All this is at 0 K, for perfectly ordered crystals, without zero-point energy, spin–orbit coupling, a Hubbard U or long-range dispersion forces. Here r²SCAN relaxes each crystal first and searches its magnetic orders. r²SCAN0 then relaxes it again on a coarser k-mesh, and its energy is corrected to the usual mesh by the change that r²SCAN shows between the two. In HSE06, where we tested it, that leaves an error of about 2 meV per atom in an insulator, and up to 20 in a metal. Where both functionals give a crystal no moments and a gap of over 0.15 eV, and r²SCAN shows that the coarser mesh displaces its structure, that is corrected in the same way.", "caveats": ["Spin–orbit coupling, which is left out, may narrow this gap. In our tests on 266 insulators with bismuth, pooled over methods from PBE and r²SCAN to hybrids and G₀W₀, it took 0.45 eV off the gap in the median, and up to 1.7."]}, "structure": {"cell": {"a": 11.059, "b": 6.653, "c": 11.003, "beta": 91.11}, "sites": [["Bi", "4e", 0.0059, 0.0788, 0.1571], ["Bi", "4e", 0.1565, 0.5697, 0.0196], ["Bi", "4e", 0.3052, 0.0527, 0.9888], ["Bi", "4e", 0.4942, 0.0164, 0.3471], ["B", "4e", 0.253, 0.235, 0.7654], ["B", "4e", 0.274, 0.7359, 0.2453], ["O", "4e", -0.0024, 0.6115, 0.8996], ["O", "4e", 0.1173, 0.5952, 0.5027], ["O", "4e", 0.1565, 0.6788, 0.2188], ["O", "4e", 0.1809, 0.2317, 0.8669], ["O", "4e", 0.2137, 0.1836, 0.1583], ["O", "4e", 0.3109, 0.7207, 0.8607], ["O", "4e", 0.3516, 0.7566, 0.6482], ["O", "4e", 0.3648, 0.1535, 0.782], ["O", "4e", 0.4215, 0.1526, 0.513]], "relaxed_in": "r²SCAN0", "starting_structure": "a measured one from the Crystallography Open Database", "before_relaxation": {"space_group": "P2_1/c", "cell": {"a": 11.107, "b": 6.627, "c": 11.044, "beta": 91.04}, "sites": [["Bi", "4e", 0.0022, 0.0768, 0.1592], ["Bi", "4e", 0.157, 0.5622, 0.0187], ["Bi", "4e", 0.3053, 0.0476, 0.9915], ["Bi", "4e", 0.492, 0.0177, 0.3469], ["B", "4e", 0.2514, 0.2352, 0.7668], ["B", "4e", 0.2712, 0.742, 0.2476], ["O", "4e", 0.0024, 0.6053, 0.8942], ["O", "4e", 0.1194, 0.6055, 0.502], ["O", "4e", 0.16, 0.6795, 0.2197], ["O", "4e", 0.1788, 0.2291, 0.8674], ["O", "4e", 0.2108, 0.1861, 0.1593], ["O", "4e", 0.3112, 0.7092, 0.8597], ["O", "4e", 0.353, 0.7461, 0.6465], ["O", "4e", 0.3642, 0.1565, 0.7818], ["O", "4e", 0.4203, 0.1528, 0.5125]]}}, "values": {"volume_Å3_per_atom": 13.49, "density_g_per_cm3": 8.22, "formation_energy_eV_per_atom": -1.706, "band_gap_eV": 5.08, "least_direct_gap_eV": 5.08, "magnetic_order": "none"}, "measured": ["Measured at an unlisted temperature: a = 11.107 Å, b = 6.627 Å, c = 11.044 Å and β = 91.04° (Hyman and Perloff, Acta Crystallographica B, 1972; COD 2105402). The relaxed volume is 0.4% smaller. In the measured cell, the relaxed fractional coordinates put every atom within 0.10 Å of its measured place."], "notes_on_the_results": {"notes": ["Relaxed Bi₄O₃(BO₃)₂: space group P2_1/c, 60 atoms in the primitive cell, 13.49 Å³ per atom, 8.22 g/cm³", "Neighbours: Bi1 has 7 O (5 at 2.15 to 2.41 and 2 at 2.93 to 2.96 Å) [2 more O at 3.21 to 3.24 Å]. Bi2 has 7 O (4 at 2.20 to 2.31 and 3 at 2.66 to 2.82 Å) [1 more O at 3.05 Å]. Bi3 has 7 O at 2.24 to 2.75 Å. Bi4 has 6 O at 2.11 to 2.71 Å [1 more O at 3.23 Å]. B1 and B2 have 3 O at 1.36 to 1.39 Å. O1 has 4 Bi (3 at 2.15 to 2.28 and 1 at 2.96 Å). O2 has 4 Bi at 2.21 to 2.41 Å. O3 and O5 have 1 B at 1.36 to 1.38 Å and 2 Bi at 2.31 to 2.40 Å. O4 and O7 have 1 B at 1.38 to 1.39 Å and 3 Bi (1 at 2.24 to 2.28 and 2 at 2.75 to 2.93 Å). O6 and O8 have 1 B at 1.36 Å and 3 Bi at 2.41 to 2.71 Å. O9 has 3 Bi (1 at 2.11, 1 at 2.20 and 1 at 2.36 Å). The shortest Bi–B distance is 2.79 Å and Bi–Bi 3.37 Å.", "Formation energy: −1.706 eV per atom, from rhombohedral Bi (space group R-3m), α-rhombohedral B (space group R-3m) and O₂ molecules.", "Magnetism: no moments.", "r²SCAN had relaxed the crystal to 13.65 Å³ per atom.", "Band gap (r²SCAN0): 5.08 eV, direct, at Γ. Spin–orbit coupling, which is left out, may narrow this gap. In our tests on 266 insulators with bismuth, pooled over methods from PBE and r²SCAN to hybrids and G₀W₀, it took 0.45 eV off the gap in the median, and up to 1.7. On this structure r²SCAN's gap is 3.36 eV, and direct."]}, "run_times": {"this_calculation": ["The learned potential PET-MAD, first guess at the structure, which DFT may not use (60 atoms): 16 s on 4 vCPUs (AMD EPYC).", "r²SCAN single point, 3 runs (60 atoms): from 16 s (12 k-points, spin-polarised) to 48 s (54 k-points) on 16 vCPUs, summing to 90 s.", "r²SCAN single point (60 atoms, 4 k-points): 46 s on 4 vCPUs (Intel Xeon).", "r²SCAN relaxation (60 atoms, 12 k-points, 9 steps): 43 s on 16 vCPUs (Intel Xeon).", "r²SCAN0 relaxation (60 atoms, 4 k-points, 10 steps): 3.3 min on 16 vCPUs (AMD EPYC).", "r²SCAN single point with band energies, 2 runs (60 atoms, 12 k-points): 13 s (bands at 5 k-points) and 51 s (bands at 58 k-points) on 16 vCPUs (AMD EPYC).", "r²SCAN0 single point (60 atoms, 12 k-points): 58 s on 32 vCPUs (Intel Xeon).", "Together these used 2.3 vCPU-hours."]}}